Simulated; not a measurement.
{"material": "amorphous Si₆₄Ge₃₁P₅ oxide", "nominal_atomic_percent": {"Ge": 10.25, "O": 66.94, "P": 1.65, "Si": 21.16}, "how_its_cells_were_made": "The learned potential PET-MAD-S 1.6 cooled 6 melts of about 100 atoms (starting temperature 4100 to 4400 K) at 91 to 96 K/ps, with its pressure corrected to DFT's, to 45% of their starting temperature, and then to 300 K in a few ps. VASP, in r²SCAN+rVV10 without spin, then relaxed each glass's atoms and volume at 0 K. Springs kept the hot anions from pairing. So fast a quench leaves more disorder than a real glass has, and the composition may really crystallise or unmix.", "cell": "Number 2 of 6. One cell's values scatter about the glass's.", "atoms_in_the_cell": {"Ge": 10, "O": 67, "P": 2, "Si": 21}, "structure": {"method": "A learned potential's quench, last relaxed in r²SCAN+rVV10 by our DFT code.", "cubic_cell_side_angstrom": 11.205, "positions_angstrom": {"Ge": [[6.78, 3.24, 9.07], [1.27, 4.78, 10.22], [4.35, 1.6, 7.91], [2.95, 6.04, 1.43], [4.73, 11.04, 10.56], [0.18, 6.17, 3.26], [6.34, 3.0, 3.77], [1.58, 8.97, 5.71], [5.87, 6.97, 0.57], [2.57, 9.07, 0.78]], "O": [[2.14, 7.45, 0.47], [8.57, 4.34, 0.61], [10.35, 0.25, 1.98], [9.75, 6.49, 10.71], [3.45, 9.73, 2.17], [8.72, 9.0, 3.08], [5.89, 7.81, 10.25], [1.8, 6.34, 2.79], [1.57, 3.51, 9.06], [10.72, 8.43, 9.0], [7.35, 4.85, 8.72], [0.69, 1.14, 0.08], [0.15, 9.75, 6.28], [7.69, 0.94, 1.85], [5.58, 2.84, 7.92], [9.03, 8.75, 5.6], [6.57, 2.92, 10.74], [2.84, 9.81, 6.6], [6.52, 6.92, 5.77], [4.42, 7.11, 1.48], [1.76, 7.24, 5.95], [4.2, 7.13, 6.89], [8.45, 6.59, 4.13], [11.09, 4.26, 11.17], [11.16, 4.97, 4.5], [8.3, 5.02, 6.24], [9.52, 2.06, 6.64], [6.16, 5.31, 0.27], [6.25, 8.55, 7.81], [9.27, 1.36, 11.11], [3.51, 5.48, 4.9], [9.29, 10.39, 7.61], [5.79, 1.12, 3.33], [10.64, 1.82, 8.87], [3.51, 9.83, 10.69], [6.58, 3.31, 2.06], [4.11, 1.14, 9.58], [3.65, 11.11, 4.46], [4.84, 0.31, 6.86], [10.26, 5.81, 1.98], [0.69, 6.11, 9.22], [6.41, 10.06, 2.32], [2.64, 5.08, 7.3], [7.89, 2.28, 4.51], [1.0, 9.88, 0.89], [0.77, 3.41, 6.45], [8.48, 10.02, 0.75], [2.66, 4.97, 0.01], [8.14, 2.11, 8.67], [1.74, 0.5, 2.6], [5.18, 9.23, 5.56], [2.97, 2.35, 7.21], [6.65, 4.69, 4.26], [8.23, 8.95, 9.5], [9.74, 3.98, 8.19], [4.65, 3.11, 4.31], [10.38, 10.67, 9.93], [2.04, 3.4, 4.11], [5.33, 0.59, 0.88], [10.82, 7.66, 3.98], [7.22, 7.68, 1.43], [1.67, 9.44, 4.04], [6.13, 10.41, 9.76], [9.45, 0.11, 5.08], [9.41, 6.5, 8.12], [3.71, 4.67, 2.37], [10.66, 2.41, 4.39]], "P": [[9.5, 2.47, 8.07], [6.25, 0.4, 2.11]], "Si": [[9.25, 7.97, 4.2], [6.62, 8.91, 9.33], [9.31, 1.73, 5.01], [0.59, 3.52, 4.83], [7.43, 5.78, 5.08], [10.62, 0.99, 10.29], [4.14, 10.45, 5.86], [9.91, 5.23, 0.54], [3.49, 4.18, 3.89], [5.54, 7.95, 6.5], [7.72, 9.12, 1.87], [10.48, 6.87, 9.31], [8.64, 5.17, 7.78], [0.68, 0.16, 1.42], [9.79, 10.08, 6.1], [3.03, 6.24, 6.23], [6.99, 4.01, 0.71], [8.99, 0.32, 1.11], [1.99, 3.62, 7.5], [9.62, 9.6, 8.99], [2.64, 10.53, 3.33]]}}, "density": {"method": "The volume that VASP's r²SCAN+rVV10 gave after the learned potential's quench.", "known_error": "It was 4% from the measured density (root mean square) in 45 oxide glasses and dense films.", "g_per_cm3": 2.89}, "thermal_conductivity": {"method": "Calculated by the harmonic theory of Allen and Feldman, in r²SCAN+rVV10 without spin, by our plane-wave PAW DFT code. That relaxed the cell's atoms again at its volume, to 0.003 eV/Å, and found its force constants by perturbation theory, at 500 eV and Γ. They were interpolated to 4×4×4 wavevectors, with the long-ranged forces of the Born charges. A mode's diffusivity sums its couplings to the others by the heat flux, and we gave that sum's delta function a Gaussian's standard deviation of 1.4 meV, which is four spacings of the lower half of the modes. The modes have Bose–Einstein statistics, and the structure is frozen at every temperature. Anharmonicity, the long free paths of sound waves, any electrons' heat and a film's interfaces are left out.", "known_error": "It usually reads low, and it failed its check on films. For about 55 bulk oxide glasses at room temperature, it gave a median 0.8 of the measured value, and 0.65 to 1.1 for eight in ten. About a quarter of those were measured as diffusivities, which we multiplied by our own heat capacities. For 19 oxide and nitride films the median was 0.8 too, but that range was 0.5 to 1.6, and it predicted the changes between one laboratory's films no better than assuming none. In–Zn and In–Ga–Zn oxides read 0.45 to 0.75, and no oxide of Hf or Zr could be checked. Other temperatures are nearly unchecked, and the cold values can be much lower still, as Si₃N₄'s was at 100 K.", "at_300_k_w_per_m_k": 0.805, "along_x_y_and_z_at_300_k_w_per_m_k": [0.771, 0.782, 0.864], "by_temperature_w_per_m_k": {"100 K": 0.457, "150 K": 0.602, "200 K": 0.694, "250 K": 0.758, "300 K": 0.805, "400 K": 0.871, "500 K": 0.914, "600 K": 0.942}}, "dielectric_response": {"method": "Perturbation theory in r²SCAN+rVV10 by our DFT code, on a shifted 2×2×2 mesh, with the ions' part from the harmonic modes at Γ. One soft mode can dominate that part in a cell.", "known_error": "These weren't themselves checked against measurements. In 356 oxide cells both constants were a median 2% above those of a method in VASP, whose static constant erred by about 25% against measured oxides. That one was 1.6 to 1.8 times too high for five of nine films with much La or Zr, and only 0.4 to 0.6 of the four highest measured constants, those of Nb₂O₅, SrTa₂O₆, LaLuO₃ and a bismuth borate.", "electronic_dielectric_constant": 2.41, "static_dielectric_constant": 4.66, "mean_born_charges_e": {"Ge": 3.37, "O": -1.64, "P": 3.66, "Si": 3.28}}, "run_times": ["r²SCAN+rVV10 relaxation, perturbation theory with a field and Allen–Feldman sums in our DFT code (100 atoms): 500 s on 16 vCPUs (AMD EPYC)."]}